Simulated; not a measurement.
{"formula": "Sr2PaH8", "space_group": "Immm", "property": "relaxed structure and formation energy", "method": {"name": "r²SCAN", "program": "dft", "known_error": "On compounds of Pa to Cm in our tests, with or without rVV10, it missed over 50 measured formation enthalpies by 0.07 to 0.08 eV per atom and 147 volumes by 2.2% on average. Its competing phases and elements may have used any of our builds. Put on one zero, their energies agreed within 0.13 meV per atom in nine of ten, but about one magnetic run in fifty ended in another state."}, "notes": ["A learned potential took the relaxation's first steps, and DFT finished it. No distortion of lower symmetry was looked for, except any that an order of spins or orbitals brings, so the crystal may be unstable against one.", "The values with spin–orbit coupling rest on a further run, with no atom moved and the spins started along c. All the others leave it out. With Pa to Cm we haven't tested the coupling's effect on the formation energy against measurement, and it can differ much between functionals and between programs.", "The hull is built from a list of measured and predicted phases of these elements, in the same method. Most of those were relaxed by a learned potential and then loosely by DFT, which in a few left the potential's cell as it was.", "In our tests the cohesive energies of Th to Cm missed by up to 1 eV per atom.", "The formation energy leaves out zero-point energy, which matters with so much hydrogen.", "A label such as H1 counts that element's sites, in the structure's order.", "The formation energy is relative to fcc Sr (ferromagnetic in r²SCAN, unlike the real metal; the moments lower that metal by about 8 meV per Sr atom), tetragonal Pa and H₂ molecules.", "Our list of phases has no other structure of this formula, so none was compared.", "Few compounds of Pa have been made, so a missing competing phase is likelier than usual.", "A partly filled 5f shell has several states in r²SCAN, and a calculation can end in one that is up to 0.1 eV per atom above the lowest, with another gap and another ranking of the magnetic orders. In our tests, r²SCAN's volumes for metals with moments on uranium, plutonium or americium ran from 6% too small to 15% too large.", "Protactinium has no stable isotope, so this crystal is radioactive.", "r²SCAN can give a metal moments that are too large, or that the real one lacks, and can choose the wrong order."], "caution": "Some of these results are doubtful; see the notes after them.", "values": {"formation_energy_eV_per_atom": -0.537, "energy_above_hull_meV_per_atom": 0, "cohesive_energy_eV_per_atom": 3.14, "band_gap_eV": 0.0, "states_at_fermi_level_per_eV_per_atom": 0.06, "unenhanced_sommerfeld_coefficient_mJ_per_K2_per_mol_of_atoms": 0.15, "density_g_per_cm3": 5.39, "volume_Å3_per_atom": 11.61, "magnetic_order": "ferromagnetic", "kind_of_order_is_decided_in_this_method": false, "net_moment_μB_per_formula_unit": 1.0, "formation_energy_with_spin_orbit_eV_per_atom": -0.538, "band_gap_with_spin_orbit_eV": 0.0, "states_at_fermi_level_with_spin_orbit_per_eV_per_atom": 0.13, "dimensions_of_bonding": 3, "is_polar": false, "nearest_neighbours_Å": {"H–H": 2.17, "Pa–H": 2.25, "Sr–H": 2.4}, "neighbours": {"Sr": "12 H (8 at 2.40 to 2.53 and 4 at 2.85 to 3.01 Å)", "Pa": "12 H (4 at 2.25, 4 at 2.38 and 4 at 2.44 Å) [PaH₁₂ cuboctahedron]", "H1": "2 H at 2.17 Å (93° apart), 2 Pa at 2.38 Å and 2 Sr at 2.53 Å", "H2": "2 H at 2.17 Å (87° apart), 2 Pa at 2.44 Å and 4 Sr (2 at 2.85 and 2 at 3.01 Å)", "H3": "1 Pa at 2.25 Å and 3 Sr (2 at 2.40 and 1 at 2.53 Å)"}, "shortest_distances_of_other_pairs_Å": {"Sr–Sr": 3.72, "Pa–Pa": 3.72, "Sr–Pa": 3.73}, "lowest_mixture_of_other_formulas": [{"formula": "SrH2", "space_group": "Pnma", "share_of_atoms": 0.545, "formation_energy_eV_per_atom": -0.661, "structure_is_from": "the Materials Project"}, {"formula": "Pa4H15", "space_group": "I-43d", "share_of_atoms": 0.432, "formation_energy_eV_per_atom": -0.402, "structure_is_by_analogy": true}, {"formula": "H2", "share_of_atoms": 0.023}], "energy_above_that_mixture_meV_per_atom": -3}, "structure": {"cell": {"a": 3.721, "b": 5.943, "c": 11.552}, "sites": [["Sr", "4i", 0, 0, 0.3229], ["Pa", "2a", 0, 0, 0], ["H", "4h", 0, 0.2495, 0.5], ["H", "4j", 0.5, 0, 0.1361], ["H", "8l", 0, 0.2515, 0.1458]], "relaxed_in": "r²SCAN", "before_relaxation": {"source": "a calculated one from the Alexandria database", "space_group": "Immm", "cell": {"a": 3.676, "b": 5.901, "c": 11.478}, "sites": [["Sr", "4i", 0, 0, 0.3271], ["Pa", "2a", 0, 0, 0], ["H", "4h", 0, 0.2551, 0.5], ["H", "4j", 0.5, 0, 0.1306], ["H", "8l", 0, 0.2428, 0.148]]}}, "notes_on_the_results": {"notes": ["The states at the Fermi level are averaged over about 0.1 eV. Its bands overlap so little that this average may be what gives it most of them, so they and the Sommerfeld coefficient are only rough.", "Through its 12 H, Sr shares faces with 6 Sr and 5 Pa, an edge with 1 Sr, and corners with 2 Sr and 2 Pa. Through its 12 H, Pa shares faces with 10 Sr and 2 Pa, and corners with 4 Sr.", "The moments on protactinium are the spins alone, without the orbital moment, which opposes the spin and is usually as large or larger. The real moments on protactinium, and their order, may be quite different, and in many such metals they vanish.", "The magnetic order is undecided, since the lowest states are too close to rank with confidence.", "Any gap is under 0.05 eV, as the valence and conduction bands touch or nearly do. They are at most 0.02 eV apart. DFT can miss strong correlation in the 5f bands of protactinium, so the real states at the Fermi level may be quite different.", "With spin–orbit coupling it has no gap, as the valence and conduction bands, of both spins together, overlap by at least 0.12 eV.", "Its bands, in r²SCAN, touch or overlap only slightly, and that functional can close a real gap."]}, "run_times": {"relaxation_and_ground_state": ["The learned potential PET-MAD, first guess at the structure, which DFT may not use (11 atoms): 14 s on 4 vCPUs (AMD EPYC).", "r²SCAN single point, 2 runs (11 atoms): 10 s (64 k-points, spin-polarised) and 10 s (432 k-points, light settings) on 4 vCPUs (Intel Xeon).", "r²SCAN single point, 16 runs (spin-polarised): from 6 s (11 atoms, 432 k-points, light settings) to 2.7 min (44 atoms, 144 k-points) on 16 vCPUs (Intel Xeon), summing to 9.3 min.", "r²SCAN relaxation, 6 runs (spin-polarised): from 15 s (22 atoms, 84 k-points, 5 steps) to 6.8 min (44 atoms, 200 k-points, 4 steps) on 16 vCPUs (Intel Xeon), summing to 16 min.", "r²SCAN single point with band energies, 4 runs (11 atoms, 784 k-points, spin-polarised): from 41 s (bands at 15 k-points) to 53 s (bands at 907 k-points) on 16 vCPUs (Intel Xeon), summing to 3.1 min.", "r²SCAN single point with density of states (11 atoms, 160 k-points, 1,280-point k-mesh for the density of states, spin-polarised): 52 s on 16 vCPUs (Intel Xeon).", "r²SCAN+SOC single point with density of states (11 atoms, 160 k-points, 1,280-point k-mesh for the density of states): 71 s on 16 vCPUs (Intel Xeon).", "r²SCAN+SOC single point with band energies (11 atoms, 160 k-points, bands at 17 k-points): 49 s on 16 vCPUs (Intel Xeon).", "Together these used 8.3 vCPU-hours."]}}